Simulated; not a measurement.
{"formula": "YNi3B", "space_group": "Imma", "property": "relaxed structure and formation energy", "method": {"name": "r²SCAN", "program": "dft", "known_error": "On alloys and other crystals with few anions or none in our tests, it missed measured formation enthalpies by 0.05 eV per atom and volumes by 1.5% on average. Its competing phases and elements may have used any of our builds. Put on one zero, their energies agreed within 0.13 meV per atom in nine of ten, but about one magnetic run in fifty ended in another state."}, "notes": ["A learned potential took the relaxation's first steps, and DFT finished it. No distortion of lower symmetry was looked for, except any that an order of spins or orbitals brings, so the crystal may be unstable against one.", "The hull is built from a list of measured and predicted phases of these elements, in the same method. Most of those were relaxed by a learned potential and then loosely by DFT, which in a few left the potential's cell as it was.", "In our tests the cohesive energies of 22 transition metals missed by 0.4 eV per atom on average, and a compound carries its elements' errors in proportion.", "The states at the Fermi level are averaged over about 0.1 eV.", "A label such as Ni1 counts that element's sites, in the structure's order.", "The formation energy is relative to hcp Y (ferromagnetic in r²SCAN, unlike the real metal; the moments lower that metal by about 40 meV per Y atom), ferromagnetic fcc Ni and α-rhombohedral B.", "Our list of phases has no other structure of this formula, so none was compared."], "values": {"formation_energy_eV_per_atom": -0.457, "energy_above_hull_meV_per_atom": 30, "cohesive_energy_eV_per_atom": 5.31, "band_gap_eV": 0.0, "states_at_fermi_level_per_eV_per_atom": 0.51, "unenhanced_sommerfeld_coefficient_mJ_per_K2_per_mol_of_atoms": 1.21, "density_g_per_cm3": 6.79, "volume_Å3_per_atom": 13.48, "magnetic_order": "none", "dimensions_of_bonding": 3, "is_polar": false, "nearest_neighbours_Å": {"Ni–B": 1.99, "Y–B": 2.88}, "neighbours": {"Y": "2 B at 2.88 Å, 12 Ni (4 at 2.92, 4 at 3.01 and 4 at 3.09 Å) and 2 Y at 3.62 Å [1 more B at 3.53 Å]", "Ni1": "2 B at 2.02 Å (180° apart), 4 Ni at 2.40 Å and 4 Y at 3.01 Å", "Ni2": "2 B at 1.99 Å (102° apart), 5 Ni (2 at 2.40, 2 at 2.41 and 1 at 2.51 Å) and 4 Y (2 at 2.92 and 2 at 3.09 Å)", "B": "6 Ni (4 at 1.99 and 2 at 2.02 Å) and 2 Y at 2.88 Å [BNi₆Y₂ square antiprism]"}, "lowest_mixture_of_other_formulas": [{"formula": "YNi4B", "space_group": "P6/mmm", "share_of_atoms": 0.514, "formation_energy_eV_per_atom": -0.464, "structure_is_from": "the Materials Project"}, {"formula": "Y3Ni7B2", "space_group": "P6_3/mmc", "share_of_atoms": 0.343, "formation_energy_eV_per_atom": -0.477, "structure_is_from": "the Materials Project"}, {"formula": "YNi2B2", "space_group": "C2/c", "share_of_atoms": 0.143, "formation_energy_eV_per_atom": -0.594, "structure_is_from": "the Materials Project"}], "energy_above_that_mixture_meV_per_atom": 30}, "structure": {"cell": {"a": 4.819, "b": 6.921, "c": 8.085}, "sites": [["Y", "4e", 0, 0.25, 0.4341], ["Ni", "4a", 0, 0, 0], ["Ni", "8g", 0.25, 0.5687, 0.25], ["B", "4e", 0, 0.25, 0.8705]], "relaxed_in": "r²SCAN", "before_relaxation": {"source": "a guess, made by putting other elements into another crystal's structure, and relaxing or resizing it with learned potentials", "space_group": "Imma", "cell": {"a": 4.81, "b": 6.862, "c": 8.109}, "sites": [["Y", "4e", 0, 0.25, 0.4354], ["Ni", "4a", 0, 0, 0], ["Ni", "8g", 0.25, 0.5662, 0.25], ["B", "4e", 0, 0.25, 0.8699]]}}, "notes_on_the_results": {"notes": ["The relaxed crystal is itself among the listed phases, one built by analogy.", "No lower state came from starting with parallel or opposed spins."]}, "run_times": {"relaxation_and_ground_state": ["The learned potential PET-OMat, first guess at the structure, which DFT may not use (10 atoms): 11 s on 4 vCPUs (AMD EPYC).", "r²SCAN single point, 7 runs (10 atoms): from 10 s (288 k-points, light settings) to 19 s (288 k-points, spin-polarised, light settings) on 4 vCPUs, summing to 1.7 min.", "r²SCAN single point, 5 runs (spin-polarised, light settings): from 9 s (10 atoms, 288 k-points) to 33 s (20 atoms, 144 k-points) on 16 vCPUs (AMD EPYC), summing to 89 s.", "r²SCAN relaxation (10 atoms, 288 k-points, 5 steps): 9 s on 16 vCPUs (AMD EPYC).", "r²SCAN single point with band energies (10 atoms, 360 k-points, bands at 249 k-points): 12 s on 16 vCPUs (AMD EPYC).", "Together these used 37 vCPU-minutes."]}}